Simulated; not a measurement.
{"formula": "BiPdTe", "space_group": "P2_13", "property": "optical response and colour of a metal", "method": {"name": "r²SCAN+rVV10", "program": "dft", "known_error": "In our tests on 21 metals, its reflectance near 633 nm missed the measured one by 4 percentage points in the median, but by 19 to 28 in copper, TiN and AuAl₂, and in an earlier test by 38 in VN."}, "notes": ["The spectrum is that of independent particles, without local fields or spin–orbit coupling. The free electrons' damping isn't calculated, but taken as 0.1 eV. The transitions between bands are smeared by 0.1 eV, and their lifetimes, which would smooth peaks and dips, are left out.", "A reflectance is a flat surface's at normal incidence, and the colour is that of its mirror reflection in daylight. They and ε are means over polarisations. The film is free-standing and has that mean ε, and the sunlight is AM1.5G. The sphere is far smaller than the wavelength, and a value for a range is a mean over photon energy. The dip is the lowest clear local minimum from 390 to 750 nm, and its place is only rough.", "The lowest plasmon is taken as the first energy at which ε₁ rises through zero with an ε₂ under 2, or under 5 if that zero is sharp. The strongest peak of energy loss can lie far higher. Over 8 eV ε₁ often grazes zero, so the plasmon can be many eV wide, and another zero could have counted. Its energy hasn't been tested against measurement."], "values": {"unscreened_plasma_energy_of_free_electrons_eV": 3.52, "lowest_plasmon_eV": 17.22, "interband_onset_eV": null, "reflectance_percent": {"450 nm": 61, "550 nm": 54, "633 nm": 54, "650 nm": 55}, "permittivity_at_633_nm": {"ε1": 1.4, "ε2": 22}, "dip_in_reflectance": {"wavelength_nm": 590, "reflectance_percent": 52}, "interband_ε2": {"0.5 eV": 61, "0.75 eV": 39, "1 eV": 28, "1.25 eV": 30, "1.5 eV": 29, "2 eV": 21, "3 eV": 16, "5 eV": 4.9}, "colour_CIELAB": {"L*": 79, "a*": 1, "b*": -6, "C*": 6}, "sunlight_absorbed_by_an_opaque_piece_percent": 42, "daylight_through_a_10_nm_film_percent": 19, "absorption_of_a_small_sphere_in_water_um2_per_um3": {"400 to 700 nm": 12, "700 to 1350 nm": 4.6}, "mean_interband_ε2_from_800_to_2500_nm": 35}, "structure": {"cell": {"a": 6.688}, "sites": [["Bi", "4a", 0.3688, 0.3688, 0.3688], ["Pd", "4a", 0.0038, 0.0038, 0.0038], ["Te", "4a", 0.626, 0.626, 0.626]], "relaxed_in": "r²SCAN+rVV10", "starting_structure": "a calculated one from the Materials Project"}, "ground_state": {"method": "r²SCAN+rVV10", "program": "dft", "energy_above_hull_meV_per_atom": 0, "magnetic_order": "none"}, "notes_on_the_results": {"notes": ["The mean ε₁ first rises through zero at 0.93 eV, but with an ε₂ of 30 that is too damped to count as a plasmon. The lowest zero that is sharp, or has little loss, is the plasmon at 17.22 eV.", "The mean ε₂ of the transitions between bands is already over 1 at 0.3 eV, the lowest energy that is looked at, so no onset is given. A clear window, in which it stays under 1 just above the plasmon, is looked for only where the plasmon lies under 5 eV.", "Between 0.5 and 5 eV, a small sphere of it in water absorbs with its most prominent peak at 4.84 eV, where its cross-section for each volume is 103 μm² per μm³ and ε is −2.5 + 4.9i. The sphere's plasmon needs ε₁ near −3.5 and a small ε₂."]}, "run_times": {"this_property": ["r²SCAN+rVV10 single point with independent-particle optics (12 atoms, 250 k-points, 103 empty bands): 27 min on 4 vCPUs (AMD EPYC)."]}}